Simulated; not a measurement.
{"formula": "Ca2Ir4Ga3Al", "space_group": "P-4m2", "property": "Mössbauer parameters", "of": {"nucleus": "193Ir"}, "method": {"name": "r²SCAN", "program": "dft", "known_error": "These runs use's own PAW data, which differ from the ground state's."}, "notes": ["Spin–orbit coupling is left out, which can move the gradients at and beside Ir. In our tests it moved some heavy elements' by next to nothing, and Bi's in Bi₂Se₃ by over half."], "values": {"sites": {"Ir1": {"isomer_shift_mm_per_s": -0.16, "quadrupole_splitting_mm_per_s": 4.12, "Vzz_1e21_V_per_m2": 26.7, "asymmetry": 0, "Vzz_axis": "along c"}, "Ir2": {"isomer_shift_mm_per_s": -0.17, "quadrupole_splitting_mm_per_s": 4.08, "Vzz_1e21_V_per_m2": 26.5, "asymmetry": 0, "Vzz_axis": "along c"}, "Ir3": {"isomer_shift_mm_per_s": 1.38, "quadrupole_splitting_mm_per_s": -1.4, "Vzz_1e21_V_per_m2": -8.9, "asymmetry": 0.32, "Vzz_axis": "along c (towards a neighbouring Ga)"}}, "mean_isomer_shift_mm_per_s": 0.61}, "structure": {"cell": {"a": 4.214, "c": 10.201}, "sites": [["Ca", "2g", 0, 0.5, 0.2374], ["Ir", "1a", 0, 0, 0], ["Ir", "1b", 0.5, 0.5, 0], ["Ir", "2g", 0, 0.5, 0.6294], ["Ga", "1c", 0.5, 0.5, 0.5], ["Ga", "2g", 0, 0.5, 0.8723], ["Al", "1d", 0, 0, 0.5]], "relaxed_in": "r²SCAN", "starting_structure": "a calculated one from the Alexandria database"}, "ground_state": {"method": "r²SCAN", "program": "dft", "energy_above_hull_meV_per_atom": 35, "magnetic_order": "none"}, "notes_on_the_results": {"notes": ["The parameters are for atoms at rest. Velocities are for the γ ray of 73 keV. The splitting has the sign of eQVzz, for the ground level's tabulated quadrupole moment Q of +751 mb (Stone, IAEA, INDC(NDS)-0833, 2021). A site's number counts its element's sites in the structure's order.", "By Löwdin's projections in the DFT code, Ir1's d orbitals hold 8.17 electrons, and dxy + dx²−y² − (dxz + dyz)/2 − dz² is −0.16, with z along the axis of Vzz; Ir2's d orbitals hold 8.17 electrons, and dxy + dx²−y² − (dxz + dyz)/2 − dz² is −0.17, with z along the axis of Vzz; Ir3's d orbitals hold 8.30 electrons, and dxy + dx²−y² − (dxz + dyz)/2 − dz² is +0.06, with z along the axis of Vzz. These counts move charge from anions to cations, so they compare only between sites with like neighbours, and to about 0.03 electron. A positive imbalance makes Vzz more positive, but uneven p orbitals, which aren't counted, often outweigh it.", "The isomer shift is against Ir metal, from the density at the nucleus by a straight line that is fitted to the measured shifts of 7 sites. So few sites make the known error itself unsure, and five of them are complex ions, which we calculated in salts of our own choice."]}, "run_times": {"this_property": ["r²SCAN single point with electric field gradients (10 atoms, 2,250 k-points): 6.0 min on 4 vCPUs (Intel Xeon).", "r²SCAN single point with electric field gradients on a coarser k-mesh as a check (10 atoms, 1,024 k-points): 68 s on 4 vCPUs (Intel Xeon).", "r²SCAN single point (10 atoms, 486 k-points): 41 s on 4 vCPUs (AMD EPYC).", "Together these used 31 vCPU-minutes."]}}